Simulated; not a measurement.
{"formula": "K2Mg3H8", "space_group": "C2/m", "property": "orbital make-up of the electronic states", "method": {"name": "r²SCAN, with Löwdin's projections of the states", "program": "our DFT code", "known_error": "In our tests on 61 crystals, our DFT code and VASP agreed within 0.05 eV on a centre and 1 point on a share nine times in ten, but another choice of orbitals often changes a share by 10 to 60% of itself, and typically moves a centre by 0.1 eV, or by 0.3 for an early metal's d and 0.7 for a metal's p."}, "notes": ["Our DFT code projects the states on free atoms' orbitals, made orthogonal by Löwdin's method, and our own script averages over energy, so counts and shares are approximate.", "A shell's centre is the mean energy of the middle 80% of its filled states, over all its element's atoms, and its marks are the means around their 10% and 90% points. Its count includes its share of the bonds, so a formally empty shell has one too.", "Energies are from the valence-band top, and states are counted down to −12 eV, or −17 for K 3p. A shell may have gaps between its marks, so its centre is a mean and needn't be a level. Weight in a distant band can pull a mark far out, and the centre too.", "The shares of the highest filled and the lowest empty state are means over any states that are degenerate with them. Those within 0.3 eV can differ, since a flatter band nearby can outweigh that state.", "The remaining notes are on the crystal's structure and ground state.", "The gap in r²SCAN is typically 20 to 30% too narrow, by our tests."], "caution": "Some of these results are doubtful; see the notes after them.", "values": {"filled_shells": {"K 3p": {"electrons_per_atom": 6.0, "centre_eV": -12.58, "lower_mark_eV": -12.7, "upper_mark_eV": -12.5}, "H 1s": {"electrons_per_atom": 1.7, "centre_eV": -1.39, "lower_mark_eV": -3.8, "upper_mark_eV": -0.2}}, "shares_within_0.3_eV_of_the_valence_band_top_percent": {"H 1s": 95, "the rest": 5}, "shares_within_0.3_eV_of_the_conduction_band_bottom_percent": {"H 1s": 3, "the rest": 97}, "shares_of_the_highest_filled_state_percent": {"H 1s": 96, "the rest": 4}, "shares_of_the_lowest_empty_state_percent": {"H 1s": 2, "the rest": 98}}, "structure": {"cell": {"a": 12.37, "b": 6.227, "c": 5.202, "beta": 110.1}, "sites": [["K", "4i", 0.2804, 0, 0.8356], ["Mg", "2a", 0, 0, 0], ["Mg", "4h", 0, 0.2593, 0.5], ["H", "4i", 0.0876, 0, 0.4069], ["H", "4i", 0.3996, 0, 0.5153], ["H", "8j", 0.0871, 0.2112, 0.8808]], "relaxed_in": "r²SCAN", "starting_structure": "a calculated one from the Alexandria database"}, "ground_state": {"method": "r²SCAN", "program": "our DFT code", "energy_above_hull_meV_per_atom": 34, "magnetic_order": "none"}, "notes_on_the_results": {"notes": ["The highest energy at which K 3p holds most of the states is −12.45 eV, and the next band begins 7.05 eV above that.", "The rest of the states lies in shells that aren't named, such as most elements' outer s, or in no orbital, as between the atoms. At the conduction-band bottom it is so large that the named shells are a poor description. Most metals' empty p shells aren't projected on, so their neighbours' counts and shares take in part of that weight."]}, "run_times": {"this_property": ["Our DFT code, r²SCAN single point with density of states (13 atoms, 5×5×5 k-mesh, 1,200-point k-mesh for the density of states): 13 s on 16 vCPUs (Intel Xeon)."]}}